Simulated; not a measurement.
{"formula": "BaSrLaNbO6", "space_group": "P222", "property": "lattice thermal conductivity", "of": {"temperature_K": 300}, "method": {"name": "harmonic phonons by finite displacements in r²SCAN", "program": "Our DFT code for the forces and phonopy 4.13 for the interpolation, with our own scripts for the force constants and sums", "known_error": "In our tests of r²SCAN, 11 of 136 crystals with a measured structure had an imaginary mode, and in 7 crystals whose lowest mode was at 20i to 73i cm⁻¹, VASP's lay within 9 cm⁻¹ of it."}, "notes": ["The remaining notes are on the crystal's structure and ground state.", "In a wide-gap oxide of Ti, V, Nb, Ta, Mo or W, the gap in r²SCAN is typically 0 to 15% below the measured edge of absorption, by our tests."], "caution": "Some of these results are doubtful; see the notes after them.", "structure": {"cell": {"a": 8.595, "b": 8.589, "c": 8.534}, "sites": [["Ba", "1a", 0, 0, 0], ["Ba", "1b", 0.5, 0, 0], ["Ba", "1c", 0, 0.5, 0], ["Ba", "1g", 0, 0.5, 0.5], ["Sr", "1d", 0, 0, 0.5], ["Sr", "1e", 0.5, 0.5, 0], ["Sr", "1f", 0.5, 0, 0.5], ["Sr", "1h", 0.5, 0.5, 0.5], ["La", "4u", 0.2519, 0.251, 0.2507], ["Nb", "4u", 0.2533, 0.2488, 0.745], ["O", "4u", 0.0241, 0.2713, 0.7851], ["O", "4u", 0.2036, 0.207, 0.5208], ["O", "4u", 0.2406, 0.022, 0.7927], ["O", "4u", 0.2738, 0.4775, 0.7006], ["O", "4u", 0.2968, 0.2905, 0.9741], ["O", "4u", 0.4795, 0.2244, 0.6972]], "relaxed_in": "r²SCAN", "starting_structure": "a calculated one from the Materials Project"}, "values": {"conductivity_W_per_m_K": null}, "ground_state": {"method": "r²SCAN", "program": "our DFT code", "energy_above_hull_meV_per_atom": 38, "magnetic_order": "none"}, "notes_on_the_results": {"notes": ["No conductivity was calculated, since the Boltzmann equation needs every phonon to be real.", "There are imaginary modes at 8 of the 8 wavevectors that were calculated. The lowest calculated mode is 87i cm⁻¹ at Γ. It has 68% of its kinetic energy on O, 20% on Sr and 12% on Ba. O moves furthest. So the crystal would distort at 0 K, unless zero-point motion prevents it. Heat can make such a structure stable, which harmonic phonons can't show."]}, "run_times": {"this_property": ["Our DFT code, r²SCAN single point (40 atoms, 16 k-points): 65 s on 4 vCPUs (Intel Xeon).", "Our DFT code, r²SCAN single point, 280 runs: from 13 s (40 atoms, 16 k-points) to 2.1 min (80 atoms, 2×2×2 k-mesh) on 16 vCPUs (Intel Xeon), summing to 3.0 h.", "Our DFT code, r²SCAN DFPT permittivity and Born charges with their ground state (40 atoms, 3×3×3 k-mesh, further k-points of its own for the field's response): 2.2 min on 16 vCPUs (Intel Xeon).", "phonopy, phonon spectrum and thermal properties from given force constants (40 atoms): 8 s on 4 vCPUs (AMD EPYC).", "phonopy, phonon density of states from given force constants (40 atoms): 2 s on 4 vCPUs (AMD EPYC).", "Together these used 49 vCPU-hours."]}}